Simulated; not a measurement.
{"formula": "In4AsP3", "space_group": "P-43m", "property": "point defect", "of": {"defect": "P vacancy"}, "method": {"name": "DD-RSH-CAM supercell at one k-point, with the atoms relaxed from where r²SCAN+rVV10 left them after a search in PBEsol, and corrected for its size, with r²SCAN+rVV10's changes of energy in a larger supercell of 96 atoms", "program": "VASP 6.6.1, with our DFT code for the band gap and the permittivities, and pydefect 0.10.1 for the correction", "known_error": "Seven anion vacancies' levels were 0.2 eV from measured ones on average; those tests had no larger supercell and no relaxation in the hybrid."}, "notes": ["Charges from +3 to −3 were calculated, in a supercell of 48 atoms whose images lie 10.3 Å apart. There, at one mean-value k-point, away from Γ, VASP relaxed 21 defect structures with PBEsol, and then, with r²SCAN+rVV10, the best at each charge that the defect held. A relaxation stops, often at its first step in the second functional, once it is predicted to gain under 4 meV more in the first or 8 meV in the second, and that gain is counted. One that runs out of steps may have up to 50 meV left. The size correction (after Kumagai and Oba) uses a static permittivity of 13.1."], "caution": "Some of these results are doubtful; see the notes after them.", "values": {"host_band_gap_eV": 1.18, "stable_charges": [3, 1, -1], "transition_levels": [{"charges": "+3/+1", "above_valence_band_eV": 0.15, "below_conduction_band_eV": 1.03}, {"charges": "+1/-1", "above_valence_band_eV": 0.84, "below_conduction_band_eV": 0.34}]}, "structure": {"cell": {"a": 5.934}, "sites": [["In", "4e", 0.2539, 0.2539, 0.2539], ["As", "1a", 0, 0, 0], ["P", "3c", 0, 0.5, 0.5]], "relaxed_in": "r²SCAN+rVV10", "starting_structure": "an ordered model of a disordered alloy, made by putting other elements into a structure from the Materials Project or the Crystallography Open Database and relaxing it with the learned potential PET-OMat"}, "ground_state": {"method": "r²SCAN+rVV10", "program": "our DFT code", "energy_above_hull_meV_per_atom": 4, "magnetic_order": "none"}, "notes_on_the_results": {"notes": ["VASP then relaxed the perfect cell and seven of the defect's structures in DD-RSH-CAM, on the same lattice but without dispersion forces. The perfect cell's atoms hardly moved. The valence-band top is the perfect cell's highest level, moved by r²SCAN's step from its k-point to the true top, and the gap of 1.2 eV is DD-RSH-CAM's by our DFT code. DD-RSH-CAM's share of exact exchange falls from 100% at short range to 10% at long range, which is the inverse of the crystal's electronic permittivity, and is half way between at 0.4 Å.", "With r²SCAN+rVV10, VASP also relaxed the states that are stable or nearly so in a larger supercell, of 96 atoms whose images lie 14.5 Å apart, and corrected them likewise. That changed their energies by −0.02 eV at +3, −0.05 eV at +2, −0.07 eV at +1, −0.08 eV at 0 and 0.00 eV at −1. DD-RSH-CAM wasn't run in that cell, and its energies at those charges are given the same changes.", "As the Fermi level rises through the gap, the defect's charge goes from +3 to +1, then −1. (+3/+1) lies 0.15 eV above the valence-band top and 1.03 eV below the conduction-band bottom. It takes more than one electron at once (negative U), and there the charge +2 lies 0.26 eV higher. (+1/−1) lies 0.84 eV above the valence-band top and 0.34 eV below the conduction-band bottom. It takes more than one electron at once (negative U), and there the charge 0 lies 0.12 eV higher.", "Counting from the valence-band top, the study from r²SCAN+rVV10's energies, in HSE06's gap of 1.1 eV, has (+1/−1) at 0.68 eV. That puts (+1/−1) 0.46 eV below HSE06's conduction-band bottom.", "At a charge of +3, its 4 nearest In (at first 2.56 Å away) move about 0.6 Å outwards. At a charge of +1, its 4 nearest In (at first 2.56 Å away) move by up to 0.5 Å outwards and 0.4 Å inwards. At a charge of −1, its 4 nearest In (at first 2.56 Å away) move about 0.35 Å inwards.", "The defect's own relaxation in DD-RSH-CAM gained 0.01 eV at +3, 0.01 eV at +2, 0.01 eV at +1, 0.02 eV at 0, 0.01 eV at −1, 0.01 eV at −2 and 0.01 eV at −3.", "The following capture's numbers are only for information, and aren't settled, since one of its two states isn't counted as stable. At a charge of −1 the defect can capture a hole from the valence-band top, which frees 0.72 eV. The atoms then move, by 4.3 amu^½ Å in mass-weighted distance, and give 0.26 eV to phonons, so the emission peaks at 0.46 eV. Of that relaxation, 0.03 eV is the correction for the cell's size, mostly for the ions' polarisation beyond it. The motion and its forces are only those within the cell. By the forces that set off that motion, the phonons' mean energy is 17 meV, and so the Huang–Rhys factor is 15. That makes the band 0.16 eV wide at half its height in the cold, and 0.28 eV at 300 K. The two states' parabolas cross 0.20 eV up, which is the classical barrier to capture without light. Any error in DD-RSH-CAM's gap passes into these energies. This capture is at the level (0/−1), 0.72 eV above the valence-band top and 0.46 eV below the conduction-band bottom. That isn't among the levels above, since the state at a charge of 0 misses being stable by 0.12 eV where it comes nearest. In that state, with one unpaired electron and 46% of the atoms' spin on four In, its 4 nearest In (at first 2.56 Å away) move about 0.25 Å inwards.", "That near the valence-band top, and at so high a charge, (+3/+1) may not lie in the gap at all, given the error of the correction for the cell's size.", "The remaining notes are on the crystal's structure and ground state.", "At its size, the gap in r²SCAN+rVV10 is typically 20 to 40% too narrow, by our tests, and can be under half the real one."]}, "run_times": {"this_property": ["Our DFT code, r²SCAN DFPT permittivity and Born charges with their ground state (8 atoms, 108 k-points, 108-point k-mesh for the density and further k-points of its own for the field's response): 52 s on 4 vCPUs (AMD EPYC).", "Our DFT code, RPA@r²SCAN dielectric matrix at one q-point with its ground state (8 atoms, 4 k-points, 872 empty bands, 150 eV screening cutoff): 10 s on 16 vCPUs (AMD EPYC).", "Our DFT code, DD-RSH-CAM single point (8 atoms, 5×5×5 k-mesh): 33 s on 16 vCPUs (AMD EPYC).", "Our DFT code, r²SCAN single point, 2 runs (8 atoms): 5 s (54 k-points) and 9 s (256 k-points) on 4 vCPUs (AMD EPYC).", "Our DFT code, r²SCAN single point with band energies, 3 runs (8 atoms): from 7 s (108 k-points, bands at 3 k-points) to 14 s (108 k-points, bands at 51 k-points) on 4 vCPUs (AMD EPYC), summing to 28 s.", "Our DFT code, HSE06 single point (8 atoms, 5×5×5 k-mesh): 20 s on 16 vCPUs (AMD EPYC).", "Our DFT code, r²SCAN DFPT Γ-point phonons, permittivity and Born charges with their ground state (8 atoms, 108 k-points, 108-point k-mesh for the density and further k-points of its own for the field's response): 34 s on 16 vCPUs (AMD EPYC).", "pydefect, finite-size charge corrections, 35 runs: 2 to 3 s each on 4 vCPUs, summing to 75 s.", "Its runs, timed or not, include those on the perfect crystal, and the semilocal search for the defect's structures."]}}